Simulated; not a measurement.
{"formula": "HfSi", "space_group": "Pnma", "property": "dilute substitutional solute", "of": {"solute": "As"}, "method": {"name": "r²SCAN supercell, relaxed in a fixed cell and corrected for its strain", "program": "dft", "known_error": "In pure non-magnetic metals, plain r²SCAN missed 22 measured heats of solution by 0.13 eV on average and up to 0.5, 32 changes of volume by 0.6 Å³ and up to 3.8, with transition metals' the worst, and 18 bindings with a vacancy by 0.07 eV and up to 0.2, and all three heats at saturation were 0.3 to 0.7 eV too high; no compound was checked."}, "notes": ["One atom of As took the place of one of Si or Hf in a supercell of 48 atoms that repeats every 9.4 Å, and the atoms were relaxed in the fixed cell. Each of two unlike sites was calculated.", "The values leave out spin–orbit coupling."], "values": {"replaces": "Si", "heat_of_solution_from_its_element_eV": -0.48, "chemical_potential_of_the_replaced_atom_for_that_heat_from_its_element_eV": -0.93, "heat_of_solution_at_saturation_eV": 1.03, "change_of_volume_Å3_per_solute_atom": 2.2}, "structure": {"cell": {"a": 6.868, "b": 3.772, "c": 5.226}, "sites": [["Hf", "4c", 0.1755, 0.25, 0.1257], ["Si", "4c", 0.043, 0.25, 0.6392]], "relaxed_in": "r²SCAN", "starting_structure": "a measured one from the Crystallography Open Database"}, "ground_state": {"method": "r²SCAN", "program": "dft", "energy_above_hull_meV_per_atom": 0, "magnetic_order": "none"}, "notes_on_the_results": {"notes": ["Its heat of solution on Si is −0.48 eV, counted from black As (space group Cmce, not its usual form), so dissolving it gives off heat. That is for the growth of the host that favours the solute most, with a chemical potential, counted from the element at 0 K, of −0.93 eV for Si, in equilibrium with solid Hf₃Si₂ from the Materials Project. The heat would be 2.27 eV on Hf, in the growth that favours each. So those differences needn't be site preferences. The As prefers the site of Si to that of Hf by 3.68 eV where the host is grown poorest in Si, and the site of Si to that of Hf by 1.82 eV where it is poorest in Hf. At saturation the heat on Si is 1.03 eV, with chemical potentials, counted from the elements at 0 K, of −0.59 eV for As and 0.00 eV for Si, in equilibrium with solid HfAs from the Materials Project. The higher the heat at saturation, the less dissolves.", "With the As on Si, relaxing moves the nearest atoms: 2 Si by 0.08 Å outwards; 7 Hf by 0.01 Å outwards on average. The As ends 0.08 Å off the site, and as nearest neighbours has 2 Si at 2.58 Å and 7 Hf at 2.68 to 2.92 Å. By the cell's stress and the host's bulk modulus, each atom of As would swell the crystal by 2.2 Å³, or 13% of a mean atom's volume. This state has no moments, and no run started with one on the solute.", "On Hf the As would change the volume by +4.5 Å³, ends 0.71 Å off the site, and has 1 Si at 2.31 Å.", "No site between the atoms was calculated. Each cell was relaxed again after the As had been pushed 0.3 Å off its place, so that no symmetry could hold it. That gained no more than 0.02 eV. A lower form may still have been missed. Zero-point motion and the entropy of vibrations are left out."]}, "run_times": {"this_property": ["Choice of a supercell: 3 s on 16 vCPUs (AMD EPYC).", "r²SCAN single point, 2 runs: 1.8 min (8 atoms, 1,080 k-points) and 4.8 min (48 atoms, 180 k-points) on 16 vCPUs (AMD EPYC).", "r²SCAN single point, 2 runs (8 atoms, 1,080 k-points): 80 s to 3.5 min each on 4 vCPUs (Intel Xeon).", "r²SCAN single point (48 atoms, 180 k-points): 11 s on one H100 GPU.", "r²SCAN relaxation in a fixed cell, 3 runs (48 atoms, 24 k-points): from 68 s (4 steps) to 1.7 min (5 steps) on 16 vCPUs (AMD EPYC), summing to 4.1 min.", "r²SCAN relaxation in a fixed cell (48 atoms, 24 k-points, 4 steps): 5 s on one H100 GPU.", "r²SCAN relaxation in a fixed cell, 2 runs (48 atoms, 24 k-points): 82 s (6 steps) and 82 s (5 steps) on 16 vCPUs (AMD EPYC).", "Together these used 3.9 vCPU-hours and 15 s of an H100.", "Its runs, timed or not, include those on the perfect crystal, but not any shared ones behind its elements' energies and its competing phases."]}}